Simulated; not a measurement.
{"material": "TiB₂ on AlN(0001)", "family": "contacts to nitride semiconductors", "design": {"semiconductor": "AlN", "face": "(0001)", "contact": "TiB2"}, "name": "TiB₂ on AlN(0001)", "semiconductor": "AlN", "semiconductor_face": "(0001)", "contact": "TiB2", "contact_structure": "AlB₂ type", "contact_space_group": "P6/mmm", "spin": "none, so any magnetic order is left out", "terminating_element": null, "segregated_element": null, "method": "Periodic cells of alternating semiconductor and contact, each with two interfaces and its own orientation of the contact, which takes the strain. The learned potential PET-MAD chose each cell's endings and arrangement. Our DFT code then relaxed all but the semiconductor's middle in r²SCAN (PAW, 480 eV). A barrier joins r²SCAN's Fermi level to the bulk's HSE06 band edges through the electrostatic potential in that middle, with spin–orbit coupling in the valence edge. It is the named face's, and the interface energy is the mean of that face's and the opposite one's. The interface energy is against the bulk semiconductor and the strained contact, whose strain energy is the learned potential's, at the chemical potentials given, which are in the middle of any range that is left free, and against the pure element for any added atoms. That with no reservoir has each cell at the potentials that favour it least, of those that the two crystals allow. A relaxation has settled once its forces are under 0.12 eV/Å and the next step promises under 0.03 eV, or once they are under 0.35 eV/Å and two steps have gained under 0.03 eV.", "check_against_measurements": {"summary": "This method failed its comparison with measurements on such contacts. Against published electron barriers of 13 contacts on GaN and AlN, it was 1.16 eV off (root mean square), though studies of n-type and p-type layers differ by more than that among themselves. Within one study, the difference between two contacts was 1.00 eV off, which is worse than the 0.42 eV of predicting none. AlGaN₂, BN, most compounds and interface energies are unchecked. That comparison came before the search was made to favour stoichiometric faces, and a rerun of most of its cases was still worse than predicting none. The calculated gaps of GaN and AlN are 3.15 and 5.61 eV, against a measured 3.43 (Liu et al., MRS Proceedings) and 6.02 (Physical Review B 82, 075208, 2010). So these values are this method's, and aren't known to be a real contact's.", "properties": {}}, "notes": ["with one cell, the barrier is that of the arrangement found, and another search could give a different one", "on this polar face the barrier is rough, as the potential's slope in the semiconductor's middle is followed in a straight line to the face", "every interface is clean and at 0 K; the search lets the outer 3 to 4 Å of each crystal mix, which for a reactive metal can take up most or all of the contact, as that may be only 11 Å thick", "the search is short and can miss the lowest arrangement, and the barriers have no image lowering or band bending", "the k-mesh is shifted to leave out the zone's centre, so states at a band's very edge aren't sampled; a negative barrier means that the Fermi level lies in the band, and its size is rough", "VASP supplied the band edges' small steps from the k-mesh to the true extrema, and the spin–orbit shift", "in choosing the cells, any more or less N than a stoichiometric face has was priced at whichever end of the semiconductor's range of chemical potentials favours it least", "the search could add or remove outer atoms, so the element that meets the contact needn't be the one that usually ends this face"], "electron_barrier_eV": 3.07, "hole_barrier_eV": 2.54, "hse06_band_gap_eV": 5.61, "interface_energy_J_per_m2": 2.5, "interface_energy_with_no_reservoir_J_per_m2": 4.12, "values_are": "means over the cells", "cells_without_a_result": 0, "barrier_standard_error_eV": 0.27, "barrier_standard_error_is": "from the 0.27 eV by which such a contact's cells usually scatter", "chemical_potentials_against_the_elements_eV": {"Al": -1.63, "N": -1.63, "Ti": -1.68, "B": -0.84}, "cells": [{"contact_face": "(0001)", "contact_strains_percent": [2.7, 2.7], "area_angstrom2": 25.1, "formula": "Al27B24N27Ti15", "electron_barrier_eV": 3.07, "hole_barrier_eV": 2.54, "interface_energy_J_per_m2": 2.5, "rough_electron_barrier_at_the_opposite_face_eV": 0.33, "k_mesh": [6, 6, 1], "largest_force_eV_per_angstrom": 0.062, "relaxation_settled": true, "thickest_mixed_layer_angstrom": 0.0, "contact_atoms": 39, "contact_atoms_over_3.6_angstrom_from_the_semiconductors": 30, "structure_from_the_learned_potential": {"lattice_angstrom": [[0.0, 5.38, 0.0], [-4.659, -2.69, 0.0], [-1.55, -0.894, 37.071]], "species": ["Ti", "Ti", "Ti", "B", "B", "B", "B", "B", "B", "Ti", "Ti", "Ti", "N", "N", "N", "Al", "Al", "Al", "N", "N", "N", "Al", "Al", "Al", "N", "N", "N", "Al", "Al", "Al", "N", "N", "N", "Al", "Al", "Al", "N", "N", "N", "Al", "Al", "Al", "N", "N", "N", "Al", "Al", "Al", "N", "N", "N", "Al", "Al", "Al", "N", "N", "N", "Al", "Al", "Al", "N", "N", "N", "Al", "Al", "Al", "Ti", "Ti", "Ti", "B", "B", "B", "B", "B", "B", "Ti", "Ti", "Ti", "B", "B", "B", "B", "B", "B", "Ti", "Ti", "Ti", "B", "B", "B", "B", "B", "B"], "cartesian_positions_angstrom": [[0.0, 3.584, -15.082], [-1.553, 0.895, -15.082], [-3.106, -1.795, -15.082], [-3.105, -0.003, -13.504], [0.0, -0.003, -13.504], [-1.552, 2.687, -13.504], [-1.552, -0.899, -13.488], [-3.105, 1.791, -13.488], [0.001, 1.791, -13.488], [0.002, 3.584, -11.964], [-3.104, -1.796, -11.964], [-1.551, 0.894, -11.964], [-4.657, -2.692, -10.369], [-1.551, 2.688, -10.369], [-3.104, -0.002, -10.369], [-3.104, 1.791, -9.649], [-1.551, -0.898, -9.649], [-4.657, -0.898, -9.649], [-3.106, 1.792, -7.803], [-1.553, -0.897, -7.803], [-0.0, 1.792, -7.803], [-1.554, 2.689, -7.158], [-0.001, -0.001, -7.158], [-3.107, -0.001, -7.158], [-3.106, -0.001, -5.292], [-0.0, -0.001, -5.292], [-1.553, 2.689, -5.292], [-0.0, 1.793, -4.661], [-1.553, 4.483, -4.661], [-3.106, 1.793, -4.661], [0.0, 1.793, -2.781], [-1.553, 4.483, -2.781], [-3.106, 1.793, -2.781], [-3.106, 0.0, -2.193], [0.0, 0.0, -2.193], [-1.553, 2.69, -2.193], [-3.106, 0.0, -0.294], [0.0, 0.0, -0.294], [-1.553, 2.69, -0.294], [0.0, 1.793, 0.294], [-1.553, 4.483, 0.294], [-3.106, 1.793, 0.294], [0.0, 1.793, 2.193], [-1.553, 4.483, 2.193], [-3.106, 1.793, 2.193], [-3.106, 0.0, 2.781], [0.0, 0.0, 2.781], [-1.553, 2.69, 2.781], [-3.106, 0.0, 4.693], [-0.0, 0.0, 4.693], [-1.553, 2.69, 4.693], [0.0, 1.794, 5.257], [-1.553, 4.483, 5.257], [-3.106, 1.794, 5.257], [-1.552, -0.895, 7.18], [-3.105, 1.794, 7.18], [0.0, 1.794, 7.18], [0.0, 0.001, 7.728], [-3.106, 0.001, 7.728], [-1.553, 2.691, 7.728], [-3.107, -0.0, 9.662], [-0.001, -0.0, 9.662], [-1.554, 2.69, 9.662], [-3.107, 1.793, 10.216], [-1.554, -0.897, 10.216], [-0.001, 1.793, 10.216], [-0.001, 5.379, 12.38], [-1.554, 2.689, 12.38], [-3.106, -0.001, 12.38], [-1.553, 0.897, 13.925], [0.0, 3.587, 13.925], [-3.106, -1.792, 13.925], [-0.0, 1.793, 13.958], [-1.553, -0.897, 13.958], [-3.106, 1.793, 13.958], [-1.552, 2.69, 15.542], [-3.105, 0.0, 15.542], [-4.658, -2.69, 15.542], [-4.658, 0.897, 17.147], [-1.552, 0.897, 17.147], [-3.105, 3.587, 17.147], [-3.105, 1.793, 17.152], [-4.658, -0.897, 17.152], [-1.552, 4.483, 17.152], [-4.656, 2.69, 18.758], [-1.551, 2.69, 18.758], [-3.104, 0.001, 18.758], [-4.656, 0.897, 20.363], [-1.551, 0.897, 20.363], [-3.104, 3.587, 20.363], [-3.103, 1.793, 20.366], [-4.656, -0.897, 20.366], [-1.55, 4.483, 20.366]]}, "structure_relaxed_in_r2scan": {"lattice_angstrom": [[0.0, 5.38, 0.0], [-4.659, -2.69, 0.0], [-1.552, -0.896, 37.074]], "species": ["Ti", "Ti", "Ti", "B", "B", "B", "B", "B", "B", "Ti", "Ti", "Ti", "N", "N", "N", "Al", "Al", "Al", "N", "N", "N", "Al", "Al", "Al", "N", "N", "N", "Al", "Al", "Al", "N", "N", "N", "Al", "Al", "Al", "N", "N", "N", "Al", "Al", "Al", "N", "N", "N", "Al", "Al", "Al", "N", "N", "N", "Al", "Al", "Al", "N", "N", "N", "Al", "Al", "Al", "N", "N", "N", "Al", "Al", "Al", "Ti", "Ti", "Ti", "B", "B", "B", "B", "B", "B", "Ti", "Ti", "Ti", "B", "B", "B", "B", "B", "B", "Ti", "Ti", "Ti", "B", "B", "B", "B", "B", "B"], "cartesian_positions_angstrom": [[0.001, 3.585, -15.032], [-1.552, 0.896, -15.032], [-3.105, -1.794, -15.032], [-3.106, -0.001, -13.453], [0.0, -0.001, -13.453], [-1.553, 2.689, -13.453], [-1.551, -0.898, -13.458], [-3.104, 1.792, -13.458], [0.002, 1.792, -13.458], [0.001, 3.586, -11.942], [-3.105, -1.794, -11.942], [-1.552, 0.896, -11.942], [-4.658, -2.69, -10.291], [-1.552, 2.689, -10.291], [-3.105, -0.001, -10.291], [-3.105, 1.793, -9.66], [-1.552, -0.897, -9.66], [-4.658, -0.897, -9.66], [-3.106, 1.793, -7.772], [-1.553, -0.897, -7.772], [0.0, 1.793, -7.772], [-1.553, 2.69, -7.17], [0.0, -0.0, -7.17], [-3.106, -0.0, -7.17], [-3.106, -0.0, -5.279], [0.0, -0.0, -5.279], [-1.553, 2.69, -5.279], [0.0, 1.793, -4.673], [-1.553, 4.483, -4.673], [-3.106, 1.793, -4.673], [0.0, 1.793, -2.781], [-1.553, 4.483, -2.781], [-3.106, 1.793, -2.781], [-3.106, 0.0, -2.193], [0.0, 0.0, -2.193], [-1.553, 2.69, -2.193], [-3.106, 0.0, -0.294], [0.0, 0.0, -0.294], [-1.553, 2.69, -0.294], [0.0, 1.793, 0.294], [-1.553, 4.483, 0.294], [-3.106, 1.793, 0.294], [0.0, 1.793, 2.193], [-1.553, 4.483, 2.193], [-3.106, 1.793, 2.193], [-3.106, 0.0, 2.781], [0.0, 0.0, 2.781], [-1.553, 2.69, 2.781], [-3.106, 0.0, 4.67], [-0.0, 0.0, 4.67], [-1.553, 2.69, 4.67], [-0.0, 1.793, 5.276], [-1.553, 4.483, 5.276], [-3.106, 1.793, 5.276], [-1.553, -0.896, 7.166], [-3.106, 1.793, 7.166], [-0.0, 1.793, 7.166], [-0.0, 0.0, 7.772], [-3.106, 0.0, 7.772], [-1.553, 2.69, 7.772], [-3.106, 0.0, 9.662], [-0.0, 0.0, 9.662], [-1.553, 2.69, 9.662], [-3.106, 1.794, 10.288], [-1.553, -0.896, 10.288], [-0.0, 1.794, 10.288], [0.0, 5.38, 12.525], [-1.553, 2.69, 12.525], [-3.106, 0.0, 12.525], [-1.553, 0.897, 14.042], [-0.0, 3.587, 14.042], [-3.106, -1.793, 14.042], [-0.001, 1.794, 14.057], [-1.554, -0.896, 14.057], [-3.107, 1.794, 14.057], [-1.554, 2.691, 15.671], [-3.107, 0.001, 15.671], [-4.66, -2.689, 15.671], [-4.659, 0.897, 17.253], [-1.553, 0.897, 17.253], [-3.106, 3.587, 17.253], [-3.107, 1.794, 17.26], [-4.66, -0.896, 17.26], [-1.554, 4.484, 17.26], [-4.66, 2.691, 18.851], [-1.554, 2.691, 18.851], [-3.107, 0.001, 18.851], [-4.658, 0.897, 20.436], [-1.552, 0.897, 20.436], [-3.105, 3.586, 20.436], [-3.106, 1.794, 20.447], [-4.659, -0.896, 20.447], [-1.553, 4.484, 20.447]]}}], "notes_on_the_results": {"notes": ["the search could add or remove atoms at the chemical potentials given, as if from a reservoir, and the interface energy includes what that gained; had the two crystals been their only source, with pure elements left over, the same cells would give 4.12 J/m², or less if those elements reacted in turn"]}, "run_times": ["structure search with the learned potential PET-MAD, 3 runs (93 to 210 atoms): 522 to 1,027 s each on 16 vCPUs (AMD EPYC, Intel Xeon).", "r²SCAN relaxation in our DFT code (93 atoms): 159 s on 16 vCPUs (AMD EPYC).", "r²SCAN single point in our DFT code (93 atoms): 124 s on 16 vCPUs (AMD EPYC)."]}